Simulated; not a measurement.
{"formula": "LuCoC2", "space_group": "Amm2", "property": "relaxed structure and ground state", "method": {"name": "rev-vdW-DF2", "program": "VASP 6.6.1", "in_general": "The crystal is relaxed with density functional theory in VASP, a plane-wave PAW code, using rev-vdW-DF2, a nonlocal van der Waals functional, with spin. DFT starts from a learned potential's guess (PET-MAD or PET-OMat) where that lies near the starting structure, and from the starting structure too where the guess goes far. A few collinear magnetic orders are tried wherever a moment survives, and the relaxation keeps the starting symmetry unless such an order lowers it. All this is at 0 K, for perfectly ordered crystals, without zero-point energy, spin–orbit coupling or a Hubbard U. VASP gives the energies, forces and stresses, and our own optimiser moves the atoms and the cell, with the stress corrected for the finite cutoff."}, "structure": {"cell": {"a": 3.416, "b": 4.461, "c": 5.924}, "sites": [["Lu", "2a", 0, 0, 0], ["Co", "2b", 0.5, 0, 0.3824], ["C", "4e", 0.5, 0.1546, 0.6933]], "relaxed_in": "rev-vdW-DF2", "starting_structure": "a calculated one from the Materials Project", "before_relaxation": {"space_group": "Amm2", "cell": {"a": 3.413, "b": 4.445, "c": 5.909}, "sites": [["Lu", "2a", 0, 0, 0], ["Co", "2b", 0.5, 0, 0.3832], ["C", "4e", 0.5, 0.1548, 0.6931]]}}, "values": {"volume_Å3_per_atom": 11.29, "density_g_per_cm3": 9.49, "formation_energy_eV_per_atom": -0.396, "band_gap_eV": 0.0, "magnetic_order": "none"}, "notes_on_the_results": {"notes": ["Relaxed LuCoC₂: space group Amm2, 4 atoms in the primitive cell, 11.29 Å³ per atom, 9.49 g/cm³", "Neighbours: Lu has 8 C (4 at 2.57 and 4 at 2.59 Å) and 6 Co (2 at 2.84 and 4 at 2.89 Å). Co has 4 C (2 at 1.90 and 2 at 1.97 Å) and 6 Lu (2 at 2.84 and 4 at 2.89 Å). C has 1 C at 1.38 Å, 2 Co at 1.90 and 1.97 Å and 4 Lu (2 at 2.57 and 2 at 2.59 Å). The shortest Lu–Lu distance is 3.42 Å and Co–Co 3.42 Å.", "Formation energy: −0.396 eV per atom, from hcp Lu (space group P6_3/mmc), ferromagnetic hcp Co (space group P6_3/mmc) and graphite (space group P6_3/mmc).", "Magnetism: no moments. No lower state came from starting with parallel or opposed spins.", "Band gap (rev-vdW-DF2): none, so it is a metal. The density of states at the Fermi level, averaged over about 0.1 eV, is 0.41 per eV per atom."]}, "run_times": {"this_calculation": ["VASP, rev-vdW-DF2 single point, 11 runs (light settings): from 26 s (4 atoms, 90 k-points, spin-polarised) to 2.5 min (8 atoms, 288 k-points, spin-polarised) on 16 vCPUs, summing to 11 min.", "The learned potential PET-OMat, finite-difference Hessian to precondition DFT's relaxation, 2 runs (4 atoms): 8 to 9 s each on 4 vCPUs (Intel Xeon).", "VASP, rev-vdW-DF2 relaxation, 2 runs (4 atoms, 3 steps): 77 s (448 k-points) and 3.8 min (2,304 k-points) on 16 vCPUs.", "VASP, rev-vdW-DF2 single point with band energies (4 atoms, 972 k-points, bands at 386 k-points): 65 s on 16 vCPUs (AMD EPYC).", "Together these used 4.6 vCPU-hours."]}}